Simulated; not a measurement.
{"formula": "GdI3·9H2O", "space_group": "Pmmn", "property": "magnetic ordering temperature, exchange couplings and magnons", "method": {"name": "r²SCAN+rVV10 fit to collinear orders' energies, with a classical Monte Carlo", "program": "The DFT code and UppASD 6.0.2", "known_error": "Our tests had too few crystals with such spins to give its error."}, "notes": ["These values belong to the calculated collinear order, which may well not be the real one, and another order would have others.", "The couplings are from the energies of collinear orders, with the relaxed crystal held. 13 runs were made, in cells of up to 124 atoms. The k-meshes have 8 to 18 points.", "The values leave out spin–orbit coupling.", "The remaining notes are on the crystal's structure and ground state.", "In a crystal of molecules, the gap in r²SCAN+rVV10 was typically 35 to 45% narrower than by G₀W₀ in our tests.", "With spin–orbit coupling a gap in r²SCAN+rVV10 is usually too narrow, so it needn't be nearer the real one than the gap without.", "r²SCAN+rVV10 can choose the wrong magnetic order, or give one to a crystal that really has none."], "caution": "Some of these results are doubtful; see the notes after them.", "values": {"curie_temperature_K": null}, "structure": {"origin_choice": 2, "cell": {"a": 7.796, "b": 11.461, "c": 8.771}, "sites": [["Gd", "2a", 0.25, 0.25, 0.1578], ["O", "2a", 0.25, 0.25, 0.8784], ["O", "4e", 0.25, 0.063, 0.2907], ["O", "4f", 0.0431, 0.25, 0.3659], ["O", "8g", 0.0364, 0.1195, 0.0546], ["H", "4e", 0.25, 0.0532, 0.4013], ["H", "4e", 0.25, 0.1815, 0.8124], ["H", "4e", 0.25, 0.5157, 0.2498], ["H", "8g", 0.03, 0.6822, 0.6177], ["H", "8g", 0.0357, 0.6468, 0.0291], ["H", "8g", 0.0397, 0.5768, 0.8768], ["I", "2b", 0.25, 0.75, 0.2144], ["I", "4e", 0.25, 0.5107, 0.6704]], "relaxed_in": "r²SCAN+rVV10", "starting_structure": "a measured one from the Crystallography Open Database"}, "ground_state": {"method": "r²SCAN+rVV10", "program": "dft", "energy_above_hull_meV_per_atom": 0, "magnetic_order": "ferromagnetic", "kind_of_order_is_decided_in_this_method": false}, "notes_on_the_results": {"notes": ["The fit is too poor for any of the figures below to be given as a value. Such a misfit comes from couplings of more than two spins, from orbitals that are filled differently in different orders, or from longer couplings than could be fitted.", "They are fitted to E = −Σ J e·e over pairs of unit vectors, so a positive J favours parallel spins. There are 4 couplings, out to 9.2 Å, which take in those of longer bonds. Of the couplings, 1 is too small to tell from none, and taken as none. The fit misses the energies by 0.00 meV per spin, where those energies span 0.00 meV per spin. The spins are Gd 7.0 μB, by the orders' net moments.", "No coupling reaches 0.01 meV, so its spins are as good as free, and there are no values.", "The remaining notes are on the crystal's structure and ground state.", "The magnetic order is undecided, since the lowest states are too close to rank with confidence. The spins lie 7.5 Å or more apart and hardly couple, so they would be paramagnetic at all but the lowest temperatures.", "The ground state's band edges weren't searched for again with spin–orbit coupling, so its gap with that may be too wide."]}, "run_times": {"this_property": ["r²SCAN+rVV10 single point, 13 runs (spin-polarised): from 24 s (124 atoms, 8 k-points) to 60 s (62 atoms, 18 k-points) on 16 vCPUs, summing to 9.0 min."]}}